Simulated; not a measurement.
{"formula": "Ag2HgSiSe4", "space_group": "I-42m", "property": "band gap under pressure", "method": {"name": "r²SCAN+rVV10, from cells of slightly less and more volume with the shape and atoms relaxed, at 0 K", "program": "dft", "known_error": "In our tests of r²SCAN on nine mostly stiff crystals without moments, the gap's dE/d ln V was on average 1.0 eV from the measured one and its dE/dP 7 meV per GPa, though a soft crystal's error per GPa can be many times that."}, "notes": ["The remaining notes are on the crystal's structure and ground state.", "The ground state's two gaps alone don't show whether spin–orbit coupling has inverted the bands.", "r²SCAN+rVV10 puts Cu's and Ag's filled d levels too high, so such a compound's gap is typically 0.6 to 1.1 eV too narrow, and can close."], "caution": "Some of these results are doubtful; see the notes after them.", "values": {"gap_slope_with_pressure_meV_per_GPa": 45.0, "gap_slope_with_log_volume_eV": -2.59, "least_direct_gap_slope_with_log_volume_eV": -2.17, "hydrostatic_bulk_modulus_GPa": 57.6}, "structure": {"cell": {"a": 5.827, "c": 11.976}, "sites": [["Ag", "4d", 0, 0.5, 0.25], ["Hg", "2a", 0, 0, 0], ["Si", "2b", 0, 0, 0.5], ["Se", "8i", 0.22, 0.22, 0.3834]], "relaxed_in": "r²SCAN+rVV10", "starting_structure": "a calculated one, made by putting other elements into a structure from the Materials Project or the Crystallography Open Database and relaxing it with the learned potential PET-OMat"}, "ground_state": {"method": "r²SCAN+rVV10", "program": "dft", "energy_above_hull_meV_per_atom": 29, "band_gap_eV": 0.31, "band_gap_with_spin_orbit_eV": 0.31, "magnetic_order": "none"}, "notes_on_the_results": {"notes": ["With 1% less and more volume (steps of 0.01 in ln V), and the shape and atoms relaxed, the pressure changes by +0.59 and −0.56 GPa, which is a bulk modulus of 57.6 GPa. Each 1% of volume changes a by 0.35% and c by 0.29%.", "The r²SCAN+rVV10 gap changes by +26 meV when squeezed and by −26 meV when stretched, so dE/d ln V is −2.59 eV and dE/dP is 45.0 meV per GPa.", "The least direct gap changes by +22 meV when squeezed and by −21 meV when stretched, so its dE/d ln V is −2.17 eV and its dE/dP is 37.6 meV per GPa.", "Its elastic constants didn't settle whether the structure is mechanically stable, and these results are for it with its symmetry kept.", "Spin–orbit coupling may invert the bands, and these values, which leave it out, could then be far off."]}, "run_times": {"this_property": ["r²SCAN+rVV10 relaxation in a fixed cell, 5 runs (8 atoms, 200 k-points): from 9 s (1 step) to 26 s (3 steps) on 16 vCPUs, summing to 89 s.", "r²SCAN+rVV10 single point with band energies, 3 runs (8 atoms, 147 k-points, bands at 38 k-points): 16 s each on 4 vCPUs (AMD EPYC), summing to 48 s.", "Together these used 27 vCPU-minutes."]}}